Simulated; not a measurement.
{"formula": "SrSnOSe", "space_group": "Pnma", "property": "Mössbauer parameters", "of": {"nucleus": "119Sn"}, "method": {"name": "r²SCAN+rVV10", "program": "dft", "known_error": "In our tests its isomer shifts missed 27 measured ones by 0.12 mm/s on average, and its splittings were typically a quarter off, and too large for tin(II)."}, "notes": ["The parameters are for atoms at rest. Velocities are for the γ ray of 23.87 keV. The splitting has the sign of eQVzz, for the excited level's tabulated quadrupole moment Q of −132 mb (Stone, IAEA, INDC(NDS)-0833, 2021).", "The isomer shift is against CaSnO₃ or SnO₂, from the density at the nucleus by a straight line that is fitted to the measured shifts of 27 sites. How well it ranks similar crystals hasn't been tested.", "Spin–orbit coupling is left out, which can move the gradients at and beside Sn. In our tests it moved some heavy elements' by next to nothing, and Bi's in Bi₂Se₃ by over half.", "The remaining notes are on the crystal's structure and ground state.", "The gap in r²SCAN+rVV10 is typically 20 to 30% too narrow, by our tests."], "structure": {"cell": {"a": 7.417, "b": 3.99, "c": 12.97}, "sites": [["Sr", "4c", 0.1883, 0.25, 0.0623], ["Sn", "4c", 0.1815, 0.25, 0.7917], ["O", "4c", 0.4944, 0.25, 0.5951], ["Se", "4c", 0.123, 0.25, 0.3866]], "relaxed_in": "r²SCAN+rVV10", "starting_structure": "a calculated one from the Open Quantum Materials Database"}, "values": {"sites": {"Sn": {"isomer_shift_mm_per_s": 2.78, "quadrupole_splitting_mm_per_s": 2.27, "Vzz_1e21_V_per_m2": -27.4, "asymmetry": 0.09, "Vzz_axis": "at 28° to its shortest bond (to O)"}}}, "ground_state": {"method": "r²SCAN+rVV10", "program": "dft", "energy_above_hull_meV_per_atom": 116, "magnetic_order": "none"}, "notes_on_the_results": {"notes": ["By Löwdin's projections, Sn's valence shell holds 1.57 s and 1.82 p electrons, of which the p orbital along the axis of Vzz holds 0.73 electrons, and the two across it 0.55 each on average. These counts move charge from anions to cations, so they compare only between sites with like neighbours, and to about 0.03 electron. In our tests an imbalance of under 0.2 electron followed the gradient poorly. In a few test crystals an s electron was worth about +3.6 mm/s of shift, and a p electron −0.4."]}, "run_times": {"this_property": ["r²SCAN+rVV10 single point with electric field gradients (16 atoms, 112 k-points): 12 s on 16 vCPUs (AMD EPYC).", "r²SCAN+rVV10 single point (16 atoms, 112 k-points): 16 s on 16 vCPUs (AMD EPYC).", "Together these used 7.5 vCPU-minutes."]}}